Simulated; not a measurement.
{"formula": "Rb2Sr2TeO6", "space_group": "C2/m", "property": "spin–orbit splittings at the band edges", "method": {"name": "r²SCAN with spin–orbit coupling", "program": "dft", "known_error": "In our tests on 11 semiconductors with no atom heavier than tellurium, r²SCAN's split-off energies were typically 5% under the measured ones (in Carrier and Wei, arXiv:cond-mat/0403409), while its gaps are usually too narrow, and its spin splittings have had only one test against measurement (Sakano et al., arXiv:1205.3005)."}, "notes": ["The bands, and so the gap, were made self-consistent with spin–orbit coupling, with no atom moved.", "The crystal has an inversion, which with time reversal keeps every level twofold, so no band's spins are split.", "Coordinates of k are in the reciprocal axes of the conventional cell.", "The remaining notes are on the crystal's structure and ground state.", "The gap in r²SCAN is typically 20 to 30% too narrow, by our tests."], "values": {"r²SCAN_gap_without_the_coupling_eV": 2.93, "r²SCAN_gap_with_the_coupling_eV": 2.93, "valence_top_at": "zone-boundary point k = (0, 1, 0)", "conduction_bottom_at": "Γ", "valence_spin_splitting_meV": 0, "valence_spin_splitting_coefficient_α_eV_Å": 0, "conduction_spin_splitting_meV": 0, "conduction_spin_splitting_coefficient_α_eV_Å": 0}, "structure": {"cell": {"a": 6.201, "b": 10.369, "c": 6.824, "beta": 106.58}, "sites": [["Rb", "4g", 0, 0.1692, 0], ["Sr", "4h", 0, 0.3373, 0.5], ["Te", "2c", 0, 0, 0.5], ["O", "4i", 0.2041, 0, 0.3275], ["O", "8j", 0.1854, 0.1363, 0.666]], "relaxed_in": "r²SCAN", "starting_structure": "a calculated one from the Alexandria database"}, "ground_state": {"method": "r²SCAN", "program": "dft", "energy_above_hull_meV_per_atom": 43, "magnetic_order": "none"}, "notes_on_the_results": {"notes": ["Without the coupling, neither edge is a threefold level that lies clear of the other bands, so no split-off energy is given."]}, "run_times": {"this_property": ["r²SCAN+SOC single point with band energies (11 atoms, 48 k-points, with a search for the band edges over many further k-points): 13 s on 16 vCPUs (Intel Xeon)."]}}